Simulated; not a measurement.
{"fragment": "TiF", "formula": "TiF", "face": "C49-TiSi₂(021)", "about": "Part of a network of reactions for the thermal atomic layer deposition of TiSi2 on itself. The slab was cut from the crystal at rev-vdW-DF2's lattice (a = 3.537, b = 13.585, c = 3.572 Å), and is 8.6 Å thick, with its lowest 56% of atoms held and Si outermost. In rev-vdW-DF2 it had the lowest surface energy, by only 0.1%, of 34 endings of 9 low-index faces that aren't polar, each in its smallest cell, at chemical potentials midway between those of the film's equilibria with its two neighbouring solids. In rev-vdW-DF2's tests of this slab with Cl, CO and an adatom, a finer k-mesh than the energies' moved an energy of adsorption by up to 0.010 eV (0.7%), a wider cell (where the site was the same) by 0.01 eV (0.8%), and more held layers by 0.04 eV (3.3%), where the percentages are of those energies' mean size. By rev-vdW-DF2's static energies this ending would take up more Si even at the film's Si-poor limit, so a lone fragment here binds to a face that would probably be partly covered. The solid TiSi2 of a cycle's reactions is the usual form, against which this one's static energy is -0.015 eV an atom in rev-vdW-DF2. The film is taken to be this form of the crystal, though it may grow in another, or be amorphous.", "method": "Plane-wave PAW DFT. rev-vdW-DF2 made the structures and vibrations, from starts that learned potentials proposed, and r²SCAN+rVV10, optB88-vdW and RPBE are single points on those structures. optB88-vdW is close kin to rev-vdW-DF2, so their agreement shows little, and RPBE has no dispersion, so it binds large fragments too weakly. A star marks what is adsorbed. Each fragment is alone in its cell on a clean face, where a film that grows is crowded and rough. Energies are electronic, with no zero-point energy unless they say so. The slab is Ti30Si60, with its lowest 50 atoms held, in a cell of 1.36 nm² by 25 Å, with a dipole correction. Its k-mesh is 2×2 shifted for structures and 3×3 for energies, which are extrapolated from a Gaussian smearing of 0.2 eV. Each energy had a search for lower electronic states. rev-vdW-DF2's also tested for a magnet, and the other methods have spin only where it found one. Free molecules and solids were relaxed in rev-vdW-DF2 too, in cells and meshes of their own, and each method has one cutoff for them and the slab. Atoms count as bonded within 1.22 times the sum of their covalent radii plus 0.1 Å, and hollows of different stacking aren't told apart. Wavenumbers are with the slab held still, so by the reduced mass the stretch of a bond to one of its atoms is too low, by up to about half where that atom is much the lighter.", "search": "The learned potential PET-MAD relaxed 40 starts, which were made by docking it at random sites. It then tried 16 changes to the lowest. Another learned potential relaxed 48 more starts. DFT relaxed 2 of the proposed structures.", "known_errors": ["Against 9 binding energies of H, O and small molecules on Ru, Rh and Ir, derived from measurements, the mean absolute error was 0.33 eV (29% of the mean size) in rev-vdW-DF2, 0.49 (43%) in r²SCAN+rVV10, 0.33 (29%) in optB88-vdW and 0.29 (25%) in RPBE. In rev-vdW-DF2, all of them were too strong. RPBE's error is mostly that of NH₃ and two alkanes, which it binds too weakly or not at all. In rev-vdW-DF2, 7 differences between them of over 0.2 eV (0.61 on average) were 25% off, and 100% had the right sign. So rev-vdW-DF2 missed our pass mark (0.2 eV and 25%, with differences under 50% off and 85% right in sign). Trends between faces are barely tested. No measured case had a halogen, a precursor or a large ligand, or was on Mo or a compound.", "In all 26 whole reactions that were checked against tabulated enthalpies (of metal halides, carbonyls and RuO₄), all four methods put the way from the gaseous precursor to the film too far uphill, by a mean 1.6 to 1.9 eV a molecule (47% to 57% of the mean size). Their spread doesn't show this error, and how it's shared among the steps is unknown.", "A random 75 early fragments were searched again, about three times as hard and from another seed. In rev-vdW-DF2 that found a state over 0.1 eV lower (3% of a mean formation energy) in 6 of them, by at most 0.8 eV. The larger ones among them had had about 50 to 65 starts on PET-MAD, where later ones have 112."], "formation_energy_eV": {"reaction": "Ti(solid) + HF(g) → TiF* + 0.5 H2(g)", "rev-vdW-DF2": -2.69, "r²SCAN+rVV10": -2.91, "optB88-vdW": -2.74, "RPBE": -2.55, "range": "0.36 eV, 13% of their mean size (0.22 eV without RPBE)", "signs": "agree"}, "in_rev-vdW-DF2": {"bonded": "Ti to 4 Si and 2 Ti", "bonds_to_the_slab_Å": {"Ti1–Si(s)": [2.52, 2.52, 2.69, 2.91], "Ti1–Ti(s)": [2.89, 2.89]}, "own_bonds_Å": {"Ti1–F2": 1.79}, "bader_charge_e": 0.7, "bader_charges_e": {"Ti1": 1.34, "F2": -0.65}, "work_function_eV": {"clean": 4.95, "with_it": 5.2}, "d_band_centre_of_the_bonded_atoms_when_clean_eV": 1.01, "largest_move_of_a_slab_atom_Å": 0.14, "wavenumbers_cm-1": "77 80 180 188 244 686", "structure_Å": "Ti1 0.00 0.00 0.74; F2 0.25 0.29 2.48; Si(s) -0.35 -0.40 -1.90; Ti(s) -0.53 2.17 -1.09; Ti(s) 2.22 -0.22 -1.09; Si(s) -2.30 0.19 -0.27; Si(s) 0.51 -2.25 -0.27; Si(s) 1.85 2.13 0.04"}, "run_times": ["a search for a fragment's poses with the learned potential PET-MAD (92 atoms): 172 s on 16 vCPUs (AMD EPYC).", "relaxations with a learned potential, and not DFT (92 atoms): 5 s on one shared H100.", "rev-vdW-DF2 relaxation of a slab, 3 runs (90 to 92 atoms): 52 to 396 s each on 16 vCPUs (AMD EPYC, Intel Xeon).", "rev-vdW-DF2 single point on a slab, with a search for lower electronic states, 3 runs (90 to 92 atoms): 31 to 1,054 s each on 16 vCPUs (AMD EPYC, Intel Xeon).", "r²SCAN+rVV10 single point on a slab, with a search for lower electronic states, 2 runs (90 to 92 atoms): 119 to 322 s each on 16 vCPUs (AMD EPYC, Intel Xeon).", "optB88-vdW single point on a slab, with a search for lower electronic states, 2 runs (90 to 92 atoms): 33 to 44 s each on 16 vCPUs (AMD EPYC).", "RPBE single point on a slab, with a search for lower electronic states, 2 runs (90 to 92 atoms): 32 to 44 s each on 16 vCPUs (AMD EPYC).", "rev-vdW-DF2 force constants of an adsorbate by finite differences in the DFT code (92 atoms): 266 s on 16 vCPUs (Intel Xeon)."]}